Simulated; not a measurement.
{"formula": "KNaCdSnS4", "space_group": "I-4", "property": "band gap", "method": {"name": "HSE06, without phonons or spin–orbit coupling, but for the values that name the coupling", "program": "dft", "known_error": "In our tests on 150 semiconductors to which it gave 1 to 4 eV, HSE06 missed the measured gap by 0.3 eV on average, and was up to about 1 eV too narrow in ionic ones."}, "notes": ["The change that spin–orbit coupling makes to the gap is from HSE06 made self-consistent with it."], "structure": {"cell": {"a": 7.009, "c": 8.46}, "sites": [["K", "2a", 0, 0, 0], ["Na", "2c", 0, 0.5, 0.25], ["Cd", "2d", 0, 0.5, 0.75], ["Sn", "2b", 0, 0, 0.5], ["S", "8g", 0.193, 0.2157, 0.6504]], "relaxed_in": "r²SCAN+rVV10", "starting_structure": "a calculated one from the Open Quantum Materials Database"}, "values": {"band_gap_eV": 3.0, "gap_type": "direct", "valence_top_at": "Γ", "conduction_bottom_at": "Γ", "least_direct_gap_eV": 3.0, "band_gap_with_spin_orbit_eV": 3.0, "least_direct_gap_with_spin_orbit_eV": 3.0}, "ground_state": {"method": "r²SCAN+rVV10", "program": "dft", "energy_above_hull_meV_per_atom": 11, "band_gap_eV": 2.42, "band_gap_with_spin_orbit_eV": 2.42, "magnetic_order": "none"}, "run_times": {"this_property": ["HSE06 single point, 2 runs (8 atoms): 6 s (16 k-points) and 8 s (4×4×4 k-mesh) on 16 vCPUs (AMD EPYC).", "HSE06+SOC single point (8 atoms, 16 k-points): 28 s on 16 vCPUs (AMD EPYC).", "Together these used 11 vCPU-minutes."]}}